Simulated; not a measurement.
{"material": "HfO2 with Y on 6.25% of the cation sites, compensating vacancies on 1.56% of the O sites and uncompensated vacancies on 1.56% of the O sites, stress-free", "wanted": "its permittivity, stiffness and piezoelectric constants", "series": ["HfO2 with 2 Y on cation sites, 1 anion vacancy and n uncompensated anion vacancies, in a cell of 32 formula units, stress-free: the number n changes", "Fluorite oxides with 2 Y on cation sites, 1 anion vacancy and 1 uncompensated anion vacancy, in a cell of 32 formula units, stress-free: the host changes", "HfO2 with 2 X on cation sites, 1 anion vacancy and 1 uncompensated anion vacancy, in a cell of 32 formula units, stress-free: the element X changes"], "method": "Plane-wave PAW DFT in our DFT code, at 0 K, in a neutral periodic cell of 32 formula units, Hf30Y2O62, with a smooth cutoff centred at 570 eV (510 in HSE06). Structures were searched with the learned potential PET-MAD, and relaxed on the forces of r²SCAN+rVV10. The cations are in one fixed quasi-random arrangement. Vacancies and guest anions are on the lowest sites that a search of each stress-free phase found. The search for the tetragonal phase leans against forms in which Hf and Zr lose their eighth bond, so such a form can lie lower. The cell's edges are relaxed and its angles held, but for the monoclinic one. Values in r²SCAN, PBEsol, LDA and HSE06 are each relaxed again in that functional, on its own lattice. Gaps are between the last filled and the first empty level on four k-points that include Γ, after a search for lower electronic states. Optical permittivities and Born charges are by perturbation theory, on k-points that our DFT code refines. The ions' harmonic response, the stiffness and the Berry phases are by finite differences on the k-point (¼, ¼, ¼), and in HSE06 on those four points.", "definitions": "Permittivities are relative and at fixed strain, stiffnesses are at fixed field, and piezoelectric constants are the proper ones. All are those of one domain, with no part from moving walls, hopping defects or a change of phase. Axes 1, 2 and 3 are x, y and z, which lie along or near each cell's a, b and c. In the polar phase a is the long axis, and c points along the polarisation as counted from the fluorite structure. The tetragonal phase has a cell like the fluorite's, and its fourfold axis is that of its largest shift, which is usually a. d33f is along c, with the plane across it clamped. A mean is a third of the trace. The effective polar frequency is that at which one vibration with all the Born charges' strength would give the ions' part of the permittivity. The shifts are means along axis 3, for a field or a strain along it, and linearity is tested only there. Coordinations are Hoppe's effective ones.", "known_errors": ["Mean errors of r²SCAN+rVV10 against measurements at room temperature, with marks that were set beforehand: monoclinic and polar fluorites' static permittivity, 17% on 4 values (mark 25%); bulk yttria-stabilised zirconia's static permittivity, 21% on 4 values (mark 20%) and 44% on 1 change with doping, which misses; doped tetragonal and cubic films' static permittivity, 41% on 6 values (mark 25%), which misses; yttria-stabilised zirconia's optical permittivity, 9% on 1 value (mark 10%).", "For HfO2 and its alloys alone, the sizes were off by these amounts: static permittivity −31 to +145% (8 values).", "For ZrO2 and its alloys alone, the sizes were off by these amounts: static permittivity −11 to +27% (6 values); optical permittivity +9% (1 value).", "Laboratories differ by up to about half on these permittivities. Stiffnesses, piezoelectric constants, strained films and uncompensated vacancies weren't checked against measurements.", "Against denser k-meshes, in one or two doped cells, the semilocal permittivities, stiffnesses and e33 moved by 0.2% at most, and the shears' e by under 2%, but the one k-point splits tetragonal HfO2's two equal principal values by up to 6%.", "In 16 polar cells VASP, along our DFT code's patterns of shifts, differed on average by 2.9% in the ions' part of ε33, 3.7% in e33 and 0.6% in C33.", "In 3 doped hafnias, the standard deviation between two or three quasi-random arrangements was 0 to 2% in the monoclinic phase's mean static permittivity, 1 to 5% in the polar one's, 18 to 39% in the tetragonal one's and 7 to 43% in e33.", "In 5 doped zirconias, the standard deviation between two or three quasi-random arrangements was 0 to 1% in the monoclinic phase's mean static permittivity, 1 to 10% in the polar one's, 2 to 7% in the tetragonal one's and 3 to 32% in e33."], "doubts": ["Some of these results are doubtful; see the notes after them."], "phases": {"polar orthorhombic (Pca2₁)": {"mean_static_permittivity": {"r²SCAN+rVV10": 21.1, "r²SCAN": 21.8, "PBEsol": 22.5, "LDA": 21.4, "HSE06": 21.0}, "static_permittivity_11_22_33": {"r²SCAN+rVV10": [18.7, 22.5, 22.3], "r²SCAN": [19.1, 23.3, 22.8], "PBEsol": [19.9, 24.4, 23.2], "LDA": [19.0, 23.3, 22.1], "HSE06": [18.4, 22.3, 22.3]}, "mean_optical_permittivity": {"r²SCAN+rVV10": 4.85, "r²SCAN": 4.82, "PBEsol": 5.29, "LDA": 5.33, "HSE06": 4.5}, "e33_C_per_m2": {"r²SCAN+rVV10": -1.42, "r²SCAN": -1.27, "PBEsol": -1.34, "LDA": -1.5, "HSE06": -1.24}, "e31_C_per_m2": {"r²SCAN+rVV10": -1.23, "r²SCAN": -1.46, "PBEsol": -1.21, "LDA": -0.94, "HSE06": -1.46}, "e32_C_per_m2": {"r²SCAN+rVV10": -1.32, "r²SCAN": -1.3, "PBEsol": -1.27, "LDA": -1.25, "HSE06": -1.23}, "e15_C_per_m2": {"r²SCAN+rVV10": -0.16, "r²SCAN": -0.22, "PBEsol": -0.16, "LDA": -0.08, "HSE06": -0.23}, "e24_C_per_m2": {"r²SCAN+rVV10": 0.64, "r²SCAN": 0.63, "PBEsol": 0.69, "LDA": 0.74, "HSE06": 0.55}, "d33_pm_per_V": {"r²SCAN+rVV10": -2.6, "r²SCAN": -2.0, "PBEsol": -2.5, "LDA": -3.1, "HSE06": -1.9}, "d31_pm_per_V": {"r²SCAN+rVV10": -1.7, "r²SCAN": -2.8, "PBEsol": -1.7, "LDA": -0.5, "HSE06": -3.0}, "d32_pm_per_V": {"r²SCAN+rVV10": -1.9, "r²SCAN": -1.7, "PBEsol": -1.9, "LDA": -1.9, "HSE06": -1.5}, "d15_pm_per_V": {"r²SCAN+rVV10": -1.9, "r²SCAN": -2.8, "PBEsol": -2.0, "LDA": -1.0, "HSE06": -3.0}, "d24_pm_per_V": {"r²SCAN+rVV10": 7.1, "r²SCAN": 7.1, "PBEsol": 8.3, "LDA": 8.4, "HSE06": 6.1}, "d33f_pm_per_V": {"r²SCAN+rVV10": -3.74, "r²SCAN": -3.33, "PBEsol": -3.69, "LDA": -3.99, "HSE06": -3.16}, "C11_C22_C33_GPa": {"r²SCAN+rVV10": [382, 389, 382], "r²SCAN": [362, 388, 385], "PBEsol": [366, 372, 366], "LDA": [400, 390, 378], "HSE06": [356, 395, 392]}, "C23_C13_C12_GPa": {"r²SCAN+rVV10": [129, 118, 153], "r²SCAN": [128, 110, 143], "PBEsol": [126, 117, 148], "LDA": [135, 134, 167], "HSE06": [129, 106, 140]}, "C44_C55_C66_GPa": {"r²SCAN+rVV10": [91, 86, 122], "r²SCAN": [89, 80, 118], "PBEsol": [84, 81, 115], "LDA": [88, 88, 123], "HSE06": [91, 79, 117]}, "Hill_bulk_and_shear_moduli_GPa": {"r²SCAN+rVV10": [217, 108], "r²SCAN": [210, 106], "PBEsol": [209, 101], "LDA": [226, 107], "HSE06": [210, 106]}, "gap_eV": {"r²SCAN+rVV10": 1.63, "r²SCAN": 1.68, "PBEsol": 1.36, "LDA": 1.28, "HSE06": 2.34}, "lattice_constants_A": {"r²SCAN+rVV10": [5.241, 5.029, 5.066], "r²SCAN": [5.256, 5.042, 5.081], "PBEsol": [5.237, 5.029, 5.064], "LDA": [5.19, 4.988, 5.019], "HSE06": [5.254, 5.046, 5.084]}, "what_explains_them_in_r²SCAN+rVV10": {"volume_per_cation_site_A3": 33.38, "density_g_per_cm3": 10.142, "by_element": {"Y": {"coordination": 6.3, "bond_A": 2.251, "bader_charge_e": 2.23, "mean_born_charge_e": 4.03, "shift_against_O_pm_per_MV_per_cm": 0.95, "shift_against_O_pm_per_percent_of_strain": -1.79}, "Hf": {"coordination": 6.6, "bond_A": 2.128, "bader_charge_e": 2.68, "mean_born_charge_e": 5.12, "shift_against_O_pm_per_MV_per_cm": 0.73, "shift_against_O_pm_per_percent_of_strain": -1.02}, "O": {"coordination": 3.4, "bond_A": 2.132, "bader_charge_e": -1.37, "mean_born_charge_e": -2.61}}, "largest_shear_stress_that_the_held_shape_leaves_GPa": 0.6, "anions'_mean_polar_shift_A": 0.275, "vacancies'_and_guest_anions'_sites": [{"what": "anion vacancy", "bonded_sites": ["Hf", "Hf", "Y"], "nearest_dopant_A": 2.0, "nearest_vacancy_A": 4.2}, {"what": "anion vacancy", "bonded_sites": ["Hf", "Hf", "Hf", "Hf"], "nearest_dopant_A": 5.6, "nearest_vacancy_A": 4.2}], "effective_polar_frequency_per_cm": 307, "ions'_part_of_the_permittivity_33": {"linear": 17.5, "between fields of ±1 MV/cm": 17.5}, "with_the_ions_clamped": {"e33_C_per_m2": 0.57, "C33_GPa": 437}, "ions'_part_of_e33_C_per_m2": {"linear": -1.99, "between strains of ±0.5%": -2.0}}}, "tetragonal (P4₂/nmc)": {"mean_static_permittivity": {"r²SCAN+rVV10": 32.9, "r²SCAN": 30.6, "PBEsol": 34.3, "LDA": 42.3, "HSE06": 31.5}, "static_permittivity's_principal_values": {"r²SCAN+rVV10": [20.3, 34.8, 43.6], "r²SCAN": [20.8, 31.4, 39.6], "PBEsol": [22.3, 38.1, 42.7], "LDA": [22.2, 46.5, 58.1], "HSE06": [20.9, 30.7, 43.0]}, "mean_optical_permittivity": {"r²SCAN+rVV10": 4.85, "r²SCAN": 4.8, "PBEsol": 5.27, "LDA": 5.37, "HSE06": 4.51}, "Hill_bulk_and_shear_moduli_GPa": {"r²SCAN+rVV10": [216, 45]}, "gap_eV": {"r²SCAN+rVV10": 1.62, "r²SCAN": 1.79, "PBEsol": 1.45, "LDA": 1.28, "HSE06": 2.43}, "lattice_constants_A": {"r²SCAN+rVV10": [5.156, 5.063, 5.073], "r²SCAN": [5.178, 5.086, 5.1], "PBEsol": [5.152, 5.072, 5.086], "LDA": [5.085, 5.017, 5.027], "HSE06": [5.17, 5.085, 5.1]}, "share_of_Hf_and_Zr_with_eight_bonds_of_those_that_vacancies_allow": {"r²SCAN+rVV10": 0.44, "r²SCAN": 0.36, "PBEsol": 0.44, "LDA": 1.0, "HSE06": 0.36}, "what_explains_them_in_r²SCAN+rVV10": {"volume_per_cation_site_A3": 33.11, "density_g_per_cm3": 10.224, "by_element": {"Y": {"coordination": 7.6, "bond_A": 2.314, "bader_charge_e": 2.26, "mean_born_charge_e": 3.98, "shift_against_O_pm_per_MV_per_cm": 1.41}, "Hf": {"coordination": 6.5, "bond_A": 2.129, "bader_charge_e": 2.69, "mean_born_charge_e": 5.15, "shift_against_O_pm_per_MV_per_cm": 1.27}, "O": {"coordination": 3.4, "bond_A": 2.138, "bader_charge_e": -1.37, "mean_born_charge_e": -2.62}}, "largest_shear_stress_that_the_held_shape_leaves_GPa": 0.6, "anions'_mean_tetragonal_shift_along_a_b_c_A": [0.25, 0.0, 0.05], "vacancies'_and_guest_anions'_sites": [{"what": "anion vacancy", "bonded_sites": ["Hf", "Hf", "Hf", "Hf"], "nearest_dopant_A": 4.0, "nearest_vacancy_A": 3.6}, {"what": "anion vacancy", "bonded_sites": ["Hf", "Hf", "Hf", "Hf"], "nearest_dopant_A": 4.1, "nearest_vacancy_A": 3.6}], "effective_polar_frequency_per_cm": 234, "ions'_part_of_the_permittivity_33": {"linear": 30.8, "between fields of ±1 MV/cm": 31.0}}}, "monoclinic (P2₁/c)": {"mean_static_permittivity": {"r²SCAN+rVV10": 17.4, "r²SCAN": 17.7, "PBEsol": 18.4, "LDA": 17.7, "HSE06": 17.0}, "static_permittivity's_principal_values": {"r²SCAN+rVV10": [14.5, 18.1, 19.5], "r²SCAN": [14.9, 18.4, 19.9], "PBEsol": [15.4, 19.1, 20.8], "LDA": [14.7, 18.4, 20.0], "HSE06": [14.5, 17.5, 18.9]}, "mean_optical_permittivity": {"r²SCAN+rVV10": 4.72, "r²SCAN": 4.68, "PBEsol": 5.12, "LDA": 5.17, "HSE06": 4.36}, "Hill_bulk_and_shear_moduli_GPa": {"r²SCAN+rVV10": [181, 97]}, "gap_eV": {"r²SCAN+rVV10": 1.84, "r²SCAN": 1.89, "PBEsol": 1.56, "LDA": 1.48, "HSE06": 2.52}, "lattice_constants_A": {"r²SCAN+rVV10": [5.27, 5.107, 5.196], "r²SCAN": [5.304, 5.131, 5.195], "PBEsol": [5.28, 5.113, 5.189], "LDA": [5.224, 5.064, 5.154], "HSE06": [5.312, 5.144, 5.187]}, "what_explains_them_in_r²SCAN+rVV10": {"angles_deg": [90.0, 90.0, 99.1], "volume_per_cation_site_A3": 34.53, "density_g_per_cm3": 9.805, "by_element": {"Y": {"coordination": 6.3, "bond_A": 2.234, "bader_charge_e": 2.22, "mean_born_charge_e": 4.03, "shift_against_O_pm_per_MV_per_cm": 0.49}, "Hf": {"coordination": 6.5, "bond_A": 2.123, "bader_charge_e": 2.68, "mean_born_charge_e": 5.05, "shift_against_O_pm_per_MV_per_cm": 0.5}, "O": {"coordination": 3.4, "bond_A": 2.129, "bader_charge_e": -1.37, "mean_born_charge_e": -2.57}}, "vacancies'_and_guest_anions'_sites": [{"what": "anion vacancy", "bonded_sites": ["Hf", "Hf", "Y"], "nearest_dopant_A": 2.1, "nearest_vacancy_A": 4.2}, {"what": "anion vacancy", "bonded_sites": ["Hf", "Hf", "Hf", "Hf"], "nearest_dopant_A": 5.9, "nearest_vacancy_A": 4.2}], "effective_polar_frequency_per_cm": 343, "ions'_part_of_the_permittivity_33": {"linear": 13.3, "between fields of ±1 MV/cm": 13.3}}}}, "changes": {"from": "HfO2 with Y on 6.25% of the cation sites and compensating vacancies on 1.56% of the O sites, stress-free", "the polar phase's mean static permittivity": {"r²SCAN+rVV10": 0.1, "r²SCAN": 0.1, "PBEsol": 0.2, "LDA": 0.2, "HSE06": 0.1, "methods_agree_on_the_sign": "too close to tell"}, "the polar phase's e33, in C/m²": {"r²SCAN+rVV10": -0.08, "r²SCAN": -0.06, "PBEsol": -0.08, "LDA": -0.1, "HSE06": -0.04, "methods_agree_on_the_sign": "yes"}, "the polar phase's d33 with its plane clamped, in pm/V": {"r²SCAN+rVV10": -0.3, "r²SCAN": -0.24, "PBEsol": -0.33, "LDA": -0.39, "HSE06": -0.16, "methods_agree_on_the_sign": "yes"}, "the tetragonal phase's mean static permittivity": {"r²SCAN+rVV10": -25.7, "r²SCAN": -0.4, "PBEsol": -25.1, "LDA": 0.3, "HSE06": -5.2, "methods_agree_on_the_sign": "too close to tell", "note": "In at least one method the other case's tetragonal cell is far from its pure phase."}, "the monoclinic phase's mean static permittivity": {"r²SCAN+rVV10": 0.3, "r²SCAN": 0.2, "PBEsol": 0.3, "LDA": 0.4, "HSE06": 0.1, "methods_agree_on_the_sign": "too close to tell"}}, "r²SCAN+rVV10_structure_of_the_polar_phase": {"cell_A": [[10.482, 0.0, 0.0], [0.0, 10.058, 0.0], [0.0, 0.0, 10.132]], "fractional_positions": {"Y": "0.9875 0.9951 0.9974; 0.7654 0.4877 0.7447", "Hf": "0.9846 0.9907 0.5011; 0.0184 0.7552 0.7497; 0.0184 0.7585 0.2495; 0.9840 0.4907 0.9997; 0.9842 0.4900 0.4974; 0.0162 0.2586 0.7506; 0.0174 0.2606 0.2506; 0.7657 0.9877 0.7468; 0.7680 0.9948 0.2541; 0.7384 0.7687 0.0167; 0.7358 0.7596 0.4966; 0.7665 0.4909 0.2494; 0.7339 0.2582 0.0016; 0.7336 0.2562 0.4982; 0.4837 0.9912 0.9973; 0.4841 0.9930 0.4999; 0.4958 0.7667 0.7350; 0.5155 0.7587 0.2497; 0.4850 0.4911 0.0028; 0.4866 0.4874 0.5030; 0.5163 0.2564 0.7518; 0.5159 0.2580 0.2497; 0.2624 0.9923 0.7499; 0.2670 0.9914 0.2502; 0.2335 0.7568 0.9996; 0.2323 0.7566 0.4980; 0.2688 0.4889 0.7526; 0.2681 0.4908 0.2518; 0.2331 0.2608 0.0040; 0.2340 0.2566 0.5006", "O": "0.8564 0.8457 0.8715; 0.8840 0.8517 0.6246; 0.8695 0.8555 0.3769; 0.8773 0.8504 0.1329; 0.9335 0.5933 0.8233; 0.8219 0.5920 0.5553; 0.9368 0.5869 0.3125; 0.8113 0.5879 0.0601; 0.8735 0.3441 0.8785; 0.8849 0.3508 0.6213; 0.8660 0.3553 0.3744; 0.8832 0.3591 0.1271; 0.9302 0.0857 0.7994; 0.8113 0.0825 0.5622; 0.9350 0.0911 0.3218; 0.8106 0.0944 0.0787; 0.6134 0.8648 0.8732; 0.6259 0.8915 0.6248; 0.6163 0.8932 0.3754; 0.6314 0.9016 0.1271; 0.5800 0.6503 0.5876; 0.6852 0.6629 0.3168; 0.5710 0.6596 0.0706; 0.6142 0.3907 0.8779; 0.6275 0.3845 0.6200; 0.6178 0.3967 0.3738; 0.6331 0.3935 0.1262; 0.6795 0.1506 0.8252; 0.5664 0.1566 0.5721; 0.6810 0.1610 0.3209; 0.5617 0.1608 0.0689; 0.3619 0.8548 0.8682; 0.3669 0.8551 0.3793; 0.3865 0.8549 0.1228; 0.4446 0.5911 0.8242; 0.3290 0.6014 0.5816; 0.4353 0.5923 0.3264; 0.3197 0.5911 0.0737; 0.3677 0.3552 0.8761; 0.3823 0.3541 0.6257; 0.3687 0.3560 0.3777; 0.3822 0.3551 0.1273; 0.4332 0.0863 0.8183; 0.3162 0.0848 0.5693; 0.4336 0.0895 0.3187; 0.3164 0.0871 0.0675; 0.1200 0.8861 0.8689; 0.1382 0.8914 0.6224; 0.1168 0.8951 0.3752; 0.1401 0.8879 0.1290; 0.1861 0.6543 0.8214; 0.0702 0.6563 0.5704; 0.1844 0.6582 0.3220; 0.0653 0.6617 0.0681; 0.1192 0.3951 0.8765; 0.1359 0.3947 0.6263; 0.1195 0.3936 0.3766; 0.1344 0.4027 0.1274; 0.1806 0.1579 0.8253; 0.0684 0.1592 0.5691; 0.1857 0.1602 0.3207; 0.0707 0.1726 0.0767"}}, "notes_on_the_results": {"doubts": ["In r²SCAN+rVV10, r²SCAN, PBEsol and HSE06 the tetragonal cell has distorted with the cell's own period, and only 36 to 44% of the Hf and Zr that could have eight bonds keep them. That can halve its permittivity. The other methods are in a less distorted form.", "The tetragonal phase's atoms moved further after its cell was relaxed, which leaves a stress of 1.4 GPa in r²SCAN+rVV10, 0.5 GPa in PBEsol and 0.3 GPa in LDA."]}, "run_times": ["one phase's search with PET-MAD, and its r²SCAN+rVV10 relaxations in our DFT code, 3 runs (95 atoms): 756 to 1,658 s each on 4 vCPUs (AMD EPYC).", "one phase's search with PET-MAD, and its r²SCAN+rVV10 relaxations in our DFT code, 3 runs (95 atoms): 1,033 to 1,772 s each on 8 vCPUs (AMD EPYC).", "r²SCAN+rVV10 single points in our DFT code with a vacancy on each distinct site, and relaxations with steps from PET-MAD, 3 runs (94 atoms): 1,938 to 2,949 s each on 8 vCPUs (AMD EPYC).", "r²SCAN+rVV10 relaxations and responses to fields and strains, for 3 phases, in our DFT code (94 atoms): 284 s on one H200.", "the phases relaxed again in r²SCAN, in our DFT code, with steps from PET-MAD (94 atoms): 695 s on 8 vCPUs (AMD EPYC).", "r²SCAN relaxations and responses to fields and strains, for 3 phases, in our DFT code (94 atoms): 152 s on one H200.", "the phases relaxed again in PBEsol, in our DFT code, with steps from PET-MAD (94 atoms): 522 s on 8 vCPUs (AMD EPYC).", "PBEsol relaxations and responses to fields and strains, for 3 phases, in our DFT code (94 atoms): 140 s on one H200.", "the phases relaxed again in LDA, in our DFT code, with steps from PET-MAD (94 atoms): 398 s on 8 vCPUs (AMD EPYC).", "LDA relaxations and responses to fields and strains, for 3 phases, in our DFT code (94 atoms): 110 s on one H200.", "HSE06 relaxations and responses to fields and strains, for 3 phases, in our DFT code (94 atoms): 596 s on one H200."]}